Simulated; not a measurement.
{"formula": "K2OsCOBr5", "space_group": "Pnma", "property": "electric field gradients and quadrupole couplings", "method": {"name": "r²SCAN+rVV10", "program": "dft", "known_error": "These runs use the DFT code's usual PAW data, as the ground state did."}, "notes": ["The gradients are for atoms at rest. Vzz is the tensor's principal value of largest size. A coupling is the size of eQVzz/h, for the isotope's tabulated quadrupole moment Q (Stone, IAEA, INDC(NDS)-0833, 2021). A site's number counts its element's sites in the structure's order.", "Spin–orbit coupling is left out, which can move the gradients at and beside Os. In our tests it moved some heavy elements' by next to nothing, and Bi's in Bi₂Se₃ by over half.", "We haven't compared a gradient at Os with measurement, so the known error doesn't cover it.", "The gradients are those of the magnetic state, whose order, uneven filling of the orbitals or slight distortion can give a site a gradient or an asymmetry that the structure's symmetry forbids. Where it makes a site's atoms differ, the largest is given. An NQR line leaves out the hyperfine field of that order, which would split it.", "The gradient at Os depends on how its open d shell is filled, which spin–orbit coupling, left out here, can change. In our tests on four salts of Fe with nearly degenerate d orbitals, the splittings were mostly 1.6 to 3 times too large.", "The remaining notes are on the crystal's structure and ground state.", "A measured crystal that otherwise matches it is reported with a distortion to a lower symmetry, which the calculated one lacks.", "Without a U, the gap in r²SCAN+rVV10 of a compound with moments on an open d shell can be several times too narrow.", "With spin–orbit coupling a gap in r²SCAN+rVV10 is usually too narrow, so it needn't be nearer the real one than the gap without.", "The magnetic orders were compared without spin–orbit coupling, which is strong on Os, and can change which is lowest.", "r²SCAN+rVV10 can choose the wrong magnetic order, or give one to a crystal that really has none."], "caution": "The crystal's structure or ground state is in some doubt; see the notes after the results.", "structure": {"cell": {"a": 13.989, "b": 10.606, "c": 7.234}, "sites": [["K", "8d", 0.1423, 0.001, 0.1715], ["Os", "4c", 0.1135, 0.25, 0.6854], ["C", "4c", 0.0185, 0.25, 0.513], ["O", "4c", 0.4637, 0.25, 0.1063], ["Br", "4c", 0.0041, 0.25, 0.9623], ["Br", "4c", 0.2322, 0.25, 0.4251], ["Br", "4c", 0.2586, 0.25, 0.9112], ["Br", "8d", 0.1141, 0.014, 0.6941]], "relaxed_in": "r²SCAN+rVV10", "starting_structure": "a measured one from the Crystallography Open Database"}, "values": {"sites": {"K": {"Vzz_1e21_V_per_m2": 0.65, "asymmetry": 0.3, "isotope": "39K", "quadrupole_coupling_size_MHz": 0.954, "highest_NQR_line_MHz": 0.484}, "Os": {"Vzz_1e21_V_per_m2": -60.5, "asymmetry": 0.06, "Vzz_axis": "towards a neighbouring C", "isotope": "189Os", "quadrupole_coupling_size_MHz": 1259, "highest_NQR_line_MHz": 630}, "C": {"Vzz_1e21_V_per_m2": -6.0, "asymmetry": 0.0}, "O": {"Vzz_1e21_V_per_m2": 0.45, "asymmetry": 0.65, "isotope": "17O", "quadrupole_coupling_size_MHz": 0.278, "highest_NQR_line_MHz": 0.078}, "Br1": {"Vzz_1e21_V_per_m2": 37.5, "asymmetry": 0.31, "isotope": "79Br", "quadrupole_coupling_size_MHz": 280, "highest_NQR_line_MHz": 142}, "Br2": {"Vzz_1e21_V_per_m2": 38.4, "asymmetry": 0.36, "isotope": "79Br", "quadrupole_coupling_size_MHz": 286, "highest_NQR_line_MHz": 146}, "Br3": {"Vzz_1e21_V_per_m2": 22.3, "asymmetry": 0.16, "isotope": "79Br", "quadrupole_coupling_size_MHz": 166, "highest_NQR_line_MHz": 83.5}, "Br4": {"Vzz_1e21_V_per_m2": 36.9, "asymmetry": 0.33, "isotope": "79Br", "quadrupole_coupling_size_MHz": 276, "highest_NQR_line_MHz": 140}}}, "ground_state": {"method": "r²SCAN+rVV10", "program": "dft", "energy_above_hull_meV_per_atom": 0, "magnetic_order": "antiferromagnetic"}, "notes_on_the_results": {"notes": ["Among the atoms of Os, Vzz lies along 2 different directions.", "By Löwdin's projections in the DFT code, Os's d orbitals hold 6.62 electrons, and dxy + dx²−y² − (dxz + dyz)/2 − dz² is −0.46, with z along the axis of Vzz. These counts move charge from anions to cations, so they compare only between sites with like neighbours, and to about 0.03 electron. A positive imbalance makes Vzz more positive, but uneven p orbitals, which aren't counted, often outweigh it.", "The remaining notes are on the crystal's structure and ground state.", "The crystal's relaxation began in space group Pna2_1 with 40 atoms in the primitive cell, and ended within 0.03 Å of the higher symmetry of space group Pnma.", "The ground state's band edges weren't searched for again with spin–orbit coupling, so its gap with that may be too wide."]}, "run_times": {"this_property": ["r²SCAN+rVV10 single point with electric field gradients (40 atoms, 54 k-points, spin-polarised): 6.2 min on 16 vCPUs (Intel Xeon).", "r²SCAN+rVV10 single point (40 atoms, 54 k-points, spin-polarised): 4.7 min on 16 vCPUs (AMD EPYC).", "Together these used 2.9 vCPU-hours."]}}